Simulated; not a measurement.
{"formula": "NiF2", "space_group": "P4_2/mnm", "property": "sound speeds, the Debye temperature, and rough estimates of the thermal conductivity", "method": {"name": "Christoffel's equation for sound, starting from the crystal as relaxed in RPBE", "program": "dft", "run_in": "RPBE", "by_quantity": ["Debye temperature, longitudinal speed of sound, transverse speed of sound: RPBE, from the elastic constants"], "in_general": "The elastic constants, from strained cells in the ground state's own method, give the speeds and the Debye temperature. Cahill's model gives the conductivity of a glass, and Slack's formula a rough one for the crystal, with no scattering calculated and the anharmonicity guessed from Poisson's ratio. In our test on 51 measured crystals, with r²SCAN's elastic constants, Slack's was typically off by a factor of 2.6, either way. The ground state's own program gives the stresses. Our own scripts fit the elastic constants to them, and apply the published formulas."}, "values": {"longitudinal_sound_speed_of_a_polycrystal_in_km/s": 5.66, "shear_sound_speed_of_a_polycrystal_in_km/s": 2.96, "Debye_mean_of_the_sound_speeds_in_km/s": 3.25, "highest_sound_speed_in_any_direction_in_km/s": 6.29, "lowest_sound_speed_in_any_direction_in_km/s": 2.07, "acoustic_impedance_of_a_polycrystal_in_MRayl": 25.1, "Debye_temperature_from_the_elastic_constants_in_K": 422, "least_lattice_thermal_conductivity_at_300_K_by_Cahill's_model_in_W/(m_K)": 1.06, "lattice_thermal_conductivity_at_300_K_by_Slack's_formula_in_W/(m_K)": 5.0}, "structure": {"cell": {"a": 4.809, "c": 3.137}, "sites": [["Ni", "2a", 0, 0, 0], ["F", "4f", 0.3041, 0.3041, 0]], "relaxed_in": "RPBE", "starting_structure": "a measured one from the Crystallography Open Database"}, "notes_on_the_results": {"notes": ["Sound, from the elastic constants by the DFT code's RPBE: in a polycrystal 5.66 km/s lengthwise and 2.96 in shear, from a bulk modulus of 90.4 GPa, a shear modulus of 38.7 GPa and a density of 4.43 g/cm³. Its acoustic impedance is 25.1 MRayl.", "The three waves' speeds in km/s are 5.06, 4.08 and 2.90 along a; 6.29, 2.90 and 2.90 along c. Over all directions they range from 2.07 to 6.29.", "Debye temperature: 422 K, from a mean speed of 3.25 km/s, which is over the single crystal's directions and weights the slowest waves most.", "Cahill's model gives 1.06 W/(m K) at 300 K for the conductivity that its lattice would have as a glass, which is roughly the least that it could have.", "Slack's formula gives 5 W/(m K) at 300 K, for 6 atoms in the primitive cell and a Grüneisen parameter of 1.85, which is only guessed from Poisson's ratio, 0.31. No scattering of phonons was calculated."]}, "run_times": {"this_calculation": ["RPBE relaxation in a fixed cell for the elastic constants, 2 runs (6 atoms, 250 k-points, spin-polarised, 3 steps): 18 to 21 s each on 16 vCPUs (AMD EPYC).", "RPBE relaxation in a fixed cell for the elastic constants, 3 runs (6 atoms, 250 k-points, spin-polarised): from 6 s (1 step) to 14 s (5 steps) on 4 vCPUs (AMD EPYC), summing to 31 s.", "Together these used 12 vCPU-minutes."]}}